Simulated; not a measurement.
{"formula": "C6H5ClIN", "space_group": "P2_12_12_1", "property": "spin–orbit splittings at the band edges", "method": {"name": "r²SCAN with spin–orbit coupling", "program": "dft", "known_error": "In our tests on 11 semiconductors with no atom heavier than tellurium, r²SCAN's split-off energies were typically 5% under the measured ones (in Carrier and Wei, arXiv:cond-mat/0403409), while its gaps are usually too narrow, and its spin splittings have had only one test against measurement (Sakano et al., arXiv:1205.3005)."}, "notes": ["The bands, and so the gap, were made self-consistent with spin–orbit coupling, with no atom moved.", "Coordinates of k are in the reciprocal axes of the conventional cell.", "The remaining notes are on the crystal's structure and ground state.", "In a crystal of molecules, the gap in r²SCAN+rVV10 was typically 35 to 45% narrower than by G₀W₀ in our tests."], "values": {"r²SCAN_gap_without_the_coupling_eV": 3.22, "r²SCAN_gap_with_the_coupling_eV": 3.21, "valence_top_at": "near k = (0, 0, 0.33)", "conduction_bottom_at": "near k = (0.48, 0.38, 0)", "valence_spin_splitting_meV": 7, "valence_spin_splitting_coefficient_α_eV_Å": 0.06, "conduction_spin_splitting_meV": 4}, "structure": {"cell": {"a": 4.093, "b": 11.256, "c": 15.711}, "sites": [["C", "4a", 0.0227, 0.0363, 0.4771], ["C", "4a", 0.0422, 0.5929, 0.1685], ["C", "4a", 0.0789, 0.1171, 0.412], ["C", "4a", 0.1511, 0.4305, 0.0364], ["C", "4a", 0.2142, 0.4892, 0.1847], ["C", "4a", 0.2333, 0.5906, 0.6191], ["H", "4a", 0.0933, 0.6708, 0.631], ["H", "4a", 0.1134, 0.711, 0.4862], ["H", "4a", 0.2161, 0.1977, 0.4236], ["H", "4a", 0.19, 0.5286, 0.7477], ["H", "4a", 0.2012, 0.3773, 0.9133], ["N", "4a", 0.1985, 0.3457, 0.9737], ["I", "4a", 0.2032, 0.0791, 0.5983], ["Cl", "4a", 0.0203, 0.1962, 0.2505]], "relaxed_in": "r²SCAN+rVV10", "starting_structure": "a measured one from the Crystallography Open Database"}, "ground_state": {"method": "r²SCAN+rVV10", "program": "dft", "energy_above_hull_meV_per_atom": 293, "magnetic_order": "none"}, "notes_on_the_results": {"notes": ["Without the coupling, neither edge is a threefold level that lies clear of the other bands, so no split-off energy is given.", "Spins at the valence edge: the band's two branches lie 7.2 meV apart. The edge lies 0.067 Å⁻¹ from the zone-boundary point k = (0, 0, 0.5), where time reversal makes them meet, and 2.1 meV higher than the band there. Near that point they part by 2αk, with a linear coefficient α of 0.06 eV Å along [0 0 1] and next to nothing across it. The spins keep mostly to one axis, along [0 0 1]. Their component along it makes up 100% of their squared length, with each direction of k weighted by its splitting squared. Rashba's pattern makes up 0% of the spins' squared length, with the same weights.", "Spins at the conduction edge: the band's two branches lie 3.5 meV apart. The edge lies 0.077 Å⁻¹ from the zone-boundary point k = (0.5, 0.5, 0), where time reversal makes them meet, and 1.7 meV lower than the band there. At that point the level is fourfold, or nearly, so no one linear coefficient describes it."]}, "run_times": {"this_property": ["r²SCAN single point (56 atoms, 12 k-points): 43 s on 4 vCPUs (Intel Xeon).", "r²SCAN single point (56 atoms, 60 k-points): 14 s on 16 vCPUs (AMD EPYC).", "r²SCAN single point with band energies, 2 runs (56 atoms, 12 k-points): 13 s (bands at 18 k-points) and 22 s (bands at 46 k-points) on 16 vCPUs (AMD EPYC).", "r²SCAN+SOC single point with band energies (56 atoms, 12 k-points, with a search for the band edges over many further k-points): 3.0 min on 16 vCPUs (AMD EPYC).", "Together these used 63 vCPU-minutes."]}}